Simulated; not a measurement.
{"formula": "LaTaN3", "space_group": "Cm", "property": "band gap", "method": {"name": "HSE06, without phonons or spin–orbit coupling, but for the values that name the coupling", "program": "dft", "known_error": "In our tests on 150 semiconductors to which it gave 1 to 4 eV, HSE06 missed the measured gap by 0.3 eV on average, and was up to about 1 eV too narrow in ionic ones."}, "notes": ["The change that spin–orbit coupling makes to the gap is from HSE06 made self-consistent with it.", "Coordinates of k are in the reciprocal axes of the conventional cell."], "values": {"band_gap_eV": 2.35, "gap_type": "indirect", "valence_top_at": "zone-boundary point k = (0, 0, 0.5)", "conduction_bottom_at": "Γ", "least_direct_gap_eV": 2.39, "least_direct_gap_at": "Γ", "band_gap_with_spin_orbit_eV": 2.33, "least_direct_gap_with_spin_orbit_eV": 2.38}, "structure": {"cell": {"a": 12.033, "b": 4.097, "c": 6.015, "beta": 113.26}, "sites": [["La", "2a", 0, 0, 0], ["La", "2a", 0.216, 0, 0.6355], ["Ta", "2a", 0.4575, 0, 0.4362], ["Ta", "2a", 0.749, 0, 0.1481], ["N", "2a", 0.2565, 0, 0.2246], ["N", "2a", 0.4321, 0, 0.7579], ["N", "2a", 0.5611, 0, 0.8002], ["N", "2a", 0.5904, 0, 0.3187], ["N", "2a", 0.7835, 0, 0.8726], ["N", "2a", 0.9282, 0, 0.3757]], "relaxed_in": "r²SCAN", "starting_structure": "a calculated one from the Alexandria database"}, "ground_state": {"method": "r²SCAN", "program": "dft", "energy_above_hull_meV_per_atom": 62, "band_gap_eV": 1.75, "band_gap_with_spin_orbit_eV": 1.73, "magnetic_order": "none"}, "run_times": {"this_property": ["HSE06 single point with band energies, 2 runs (10 atoms): 16 s (36 k-points, bands at 1 k-point) and 26 s (72 k-points, bands at 4 k-points) on 16 vCPUs (AMD EPYC).", "HSE06+SOC single point with band energies (10 atoms, 36 k-points, bands at 1 k-point): 84 s on 16 vCPUs (AMD EPYC).", "Together these used 34 vCPU-minutes."]}}